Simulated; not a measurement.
{"formula": "La5Co2Sb", "space_group": "I4/mcm", "property": "altermagnetism and spin splitting", "method": {"name": "r²SCAN", "program": "dft", "known_error": "Its classing of a given order agreed with a second analysis for all 137 antiferromagnets in our tests, so it is as sure as the calculated order and structure."}, "notes": ["The values leave out spin–orbit coupling.", "The remaining notes are on the crystal's structure and ground state.", "r²SCAN puts the magnetic metals Cr, Fe and Co too low in energy beside many of their compounds, so one that has been made can seem unstable, most of all where that element is among its competing phases.", "r²SCAN can give a metal moments that are too large, or that the real one lacks, and can choose the wrong order."], "caution": "The crystal's structure or ground state is in some doubt; see the notes after the results.", "values": {"is_altermagnet": false, "largest_spin_moment_within_a_sphere_μB": 1.21, "best_other_order_less_best_altermagnet_meV_per_magnetic_atom": -37}, "structure": {"cell": {"a": 8.123, "c": 13.862}, "sites": [["La", "4c", 0, 0, 0], ["La", "16l", 0.1591, 0.6591, 0.1318], ["Co", "8h", 0.3568, 0.8568, 0], ["Sb", "4a", 0, 0, 0.25]], "relaxed_in": "r²SCAN", "starting_structure": "a calculated one, made by putting other elements into a structure from the Materials Project or the Crystallography Open Database and relaxing it with the learned potential PET-OMat"}, "ground_state": {"method": "r²SCAN", "program": "dft", "energy_above_hull_meV_per_atom": 78, "magnetic_order": "antiferromagnetic"}, "notes_on_the_results": {"notes": ["In the calculated order, spins are parallel out to 3.29 Å, and opposed in half of the Co–Co pairs at 4.42 Å and in all at 6.25 Å. The real crystal's pattern can be another.", "It isn't an altermagnet, since a translation takes one spin's atoms to the other's, which makes the two spins' bands the same at every k-point. Of the orders that were searched, the best altermagnet lies 37 meV per Co higher. That compares the best order of each sort on the structure and k-points of the search's rougher runs, and so leaves out what each gains by relaxing.", "The remaining notes are on the crystal's structure and ground state.", "In its magnetic order, a distortion strains the crystal by up to 0.2% and shifts atoms by up to 0.04 Å, which is averaged out in the structure that is given."]}}